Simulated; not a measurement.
{"formula": "YAgZnGa2", "space_group": "I-4m2", "property": "Bader charges", "method": {"name": "r²SCAN, with Bader's analysis of the density", "program": "our DFT code", "known_error": "In our tests on over 100 crystals, our DFT code's and VASP's mean charges of an element differed by 0.01 e in the median, and by about 0.3 e at most, in perchlorates, where our DFT code's match a calculation with all the electrons."}, "notes": ["A Bader charge is not an oxidation state: in a salt it's usually smaller, and in an alloy it also counts how the atoms share the space.", "Our own script averages the atoms' charges, and gives any maximum of the density on a bond between two like atoms of a non-metal or metalloid to those atoms.", "Electrons between the atoms, as in an electride, count as an atom's unless the density has a maximum there."], "structure": {"cell": {"a": 4.167, "c": 10.808}, "sites": [["Y", "2a", 0, 0, 0], ["Ag", "2c", 0, 0.5, 0.25], ["Zn", "2d", 0, 0.5, 0.75], ["Ga", "4e", 0, 0, 0.3888]], "relaxed_in": "r²SCAN", "starting_structure": "a calculated one from the Alexandria database"}, "values": {"mean_charges_e": {"Y": 1.69, "Ag": -0.61, "Zn": -0.07, "Ga": -0.5}, "mean_basin_volumes_Å3": {"Y": 16.9, "Ag": 21.1, "Zn": 16.5, "Ga": 19.7}}, "ground_state": {"method": "r²SCAN", "program": "our DFT code", "energy_above_hull_meV_per_atom": 30, "magnetic_order": "none"}, "run_times": {"this_property": ["Our DFT code, r²SCAN single point with Bader charges (5 atoms, 972 k-points): 20 s on 4 vCPUs (AMD EPYC)."]}}